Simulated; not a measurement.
{"formula": "Sc5Rh6Cu", "space_group": "Immm", "property": "relaxed structure and formation energy", "method": {"name": "r²SCAN", "program": "dft", "known_error": "On alloys and other crystals with few anions or none in our tests, it missed measured formation enthalpies by 0.05 eV per atom and volumes by 1.5% on average. Its competing phases and elements may have used any of our builds. Put on one zero, their energies agreed within 0.13 meV per atom in nine of ten, but about one magnetic run in fifty ended in another state."}, "notes": ["A learned potential took the relaxation's first steps, and DFT finished it. No distortion of lower symmetry was looked for, except any that an order of spins or orbitals brings, so the crystal may be unstable against one.", "The hull is built from a list of measured and predicted phases of these elements, in the same method. Most of those were relaxed by a learned potential and then loosely by DFT, which in a few left the potential's cell as it was.", "In our tests the cohesive energies of 22 transition metals missed by 0.4 eV per atom on average, and a compound carries its elements' errors in proportion.", "The states at the Fermi level are averaged over about 0.1 eV.", "A label such as Sc1 counts that element's sites, in the structure's order.", "The formation energy is relative to hcp Sc (ferromagnetic in r²SCAN, unlike the real metal; the moments lower that metal by about 40 meV per Sc atom), fcc Rh and fcc Cu.", "Our list of phases has no other structure of this formula, so none was compared."], "structure": {"cell": {"a": 4.439, "b": 6.397, "c": 13.342}, "sites": [["Sc", "2a", 0, 0, 0], ["Sc", "4i", 0, 0, 0.3473], ["Sc", "4j", 0.5, 0, 0.1715], ["Rh", "4h", 0, 0.2584, 0.5], ["Rh", "8l", 0, 0.2492, 0.1661], ["Cu", "2d", 0.5, 0, 0.5]], "relaxed_in": "r²SCAN", "before_relaxation": {"source": "a guess, made by putting other elements into another crystal's structure, and relaxing or resizing it with learned potentials", "space_group": "Immm", "cell": {"a": 4.452, "b": 6.35, "c": 13.351}, "sites": [["Sc", "2a", 0, 0, 0], ["Sc", "4i", 0, 0, 0.3426], ["Sc", "4j", 0.5, 0, 0.1693], ["Rh", "4h", 0, 0.2514, 0.5], ["Rh", "8l", 0, 0.251, 0.1652], ["Cu", "2d", 0.5, 0, 0.5]]}}, "values": {"formation_energy_eV_per_atom": -0.919, "energy_above_hull_meV_per_atom": 0, "cohesive_energy_eV_per_atom": 5.64, "band_gap_eV": 0.0, "states_at_fermi_level_per_eV_per_atom": 0.3, "unenhanced_sommerfeld_coefficient_mJ_per_K2_per_mol_of_atoms": 0.72, "density_g_per_cm3": 7.94, "volume_Å3_per_atom": 15.79, "magnetic_order": "none", "dimensions_of_bonding": 3, "is_polar": false, "nearest_neighbours_Å": {"Sc–Rh": 2.62, "Rh–Cu": 2.74}, "neighbours": {"Sc1": "8 Rh (4 at 2.70 and 4 at 2.73 Å), 4 Sc at 3.19 Å and 2 Cu at 3.20 Å", "Sc2": "8 Rh (2 at 2.62, 4 at 2.74 and 2 at 2.90 Å), 2 Cu at 3.01 Å and 4 Sc (2 at 3.21 and 2 at 3.23 Å)", "Sc3": "8 Rh (2 at 2.70, 4 at 2.73 and 2 at 2.76 Å) and 6 Sc (2 at 3.19, 2 at 3.21 and 2 at 3.23 Å)", "Rh1": "6 Sc (2 at 2.62, 2 at 2.70 and 2 at 2.76 Å), 2 Cu at 2.77 Å and 5 Rh (1 at 3.09 and 4 at 3.14 Å)", "Rh2": "7 Sc at 2.70 to 2.90 Å, 1 Cu at 2.74 Å and 6 Rh at 3.14 to 3.21 Å", "Cu": "8 Rh (4 at 2.74 and 4 at 2.77 Å) and 6 Sc (4 at 3.01 and 2 at 3.20 Å)"}, "lowest_mixture_of_other_formulas": [{"formula": "Sc3Rh4Cu", "space_group": "R-3m", "share_of_atoms": 0.667, "formation_energy_eV_per_atom": -0.841, "structure_is_from": "Alexandria"}, {"formula": "ScRh", "space_group": "Pm-3m", "share_of_atoms": 0.333, "formation_energy_eV_per_atom": -1.075, "structure_is_from": "the Materials Project"}], "energy_above_that_mixture_meV_per_atom": 0}, "notes_on_the_results": {"notes": ["The relaxed crystal is itself among the listed phases, one built by analogy with a form of LiSc₅Rh₆.", "No lower state came from starting with parallel spins."]}, "run_times": {"relaxation_and_ground_state": ["The learned potential PET-MAD, first guess at the structure, which DFT may not use (12 atoms): 16 s on 4 vCPUs (AMD EPYC).", "r²SCAN single point, 4 runs (12 atoms): from 15 s (200 k-points, light settings) to 25 s (200 k-points, spin-polarised, light settings) on 4 vCPUs (AMD EPYC), summing to 80 s.", "r²SCAN single point (12 atoms, 480 k-points): 11 s on 16 vCPUs (AMD EPYC).", "r²SCAN relaxation, 2 runs (12 atoms): 11 s (192 k-points, 5 steps) and 19 s (480 k-points, 4 steps) on 16 vCPUs (AMD EPYC).", "r²SCAN single point with band energies (12 atoms, 243 k-points, bands at 220 k-points): 12 s on 16 vCPUs (AMD EPYC).", "Together these used 21 vCPU-minutes."]}}